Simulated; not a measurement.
{"formula": "LaCu3Pd4O12", "space_group": "Im-3", "property": "orbital make-up of the electronic states", "method": {"name": "r²SCAN+U (U = 3 eV on Cu), with Löwdin's projections of the states", "program": "our DFT code", "known_error": "In our tests on eleven compounds of Cr to Ni, VASP's U, which acts on other orbitals than our DFT code's, gave the d states 1 to 9 points more of the valence edge, in one made the lowest empty state another band's, and moved the d states' centre up by up to 0.4 eV and the anion's p down by up to 0.6 in the five where those were compared, while another choice of orbitals often changes a share by 10 to 60% of itself."}, "notes": ["Our DFT code projects the states on free atoms' orbitals, made orthogonal by Löwdin's method, and our own script averages over energy, so counts and shares are approximate.", "A shell's centre is the mean energy of the middle 80% of its filled states, over all its element's atoms, and its marks are the means around their 10% and 90% points. Its count includes its share of the bonds, so a formally empty shell has one too.", "What a shell has below the lowest energy that is counted, as in the 2s bands of N, O and F, is left out, so its count can be short.", "Energies are from the Fermi level, and states are counted down to −12 eV. A shell may have gaps between its marks, so its centre is a mean and needn't be a level. Weight in a distant band can pull a mark far out, and the centre too.", "The U lowers the filled states of the shell that it acts on and raises the empty ones, so these figures depend on its size.", "Densities of states are of both spins, and are converged to about 5%, except beside narrow peaks and in dips. Those at the Fermi level are averaged over about 0.1 eV, so beside a steep edge they take in its tail.", "The rest of the states lies in shells that aren't named, such as most elements' outer s, or in no orbital, as between the atoms. Most metals' empty p shells aren't projected on, so their neighbours' counts and shares take in part of that weight.", "The d shell of La is wide enough to take in part of the neighbours' states, so its weight in the filled states and at the Fermi level can be too high.", "The f shell of La is empty in the free atom, so its count is mixed in from other states, and its weight in the filled states and at the Fermi level depends much on the projection.", "The remaining notes are on the crystal's structure and ground state.", "r²SCAN+U can choose the wrong magnetic order, or give one to a crystal that really has none."], "caution": "The crystal's structure or ground state is in some doubt; see the notes after the results.", "values": {"filled_shells": {"La 5d": {"electrons_per_atom": 1.1, "centre_eV": -4.16, "lower_mark_eV": -7.0, "upper_mark_eV": -1.5}, "La 4f": {"electrons_per_atom": 0.2, "centre_eV": -2.91, "lower_mark_eV": -6.1, "upper_mark_eV": -1.1}, "Cu 3d": {"electrons_per_atom": 9.2, "centre_eV": -4.19, "lower_mark_eV": -6.4, "upper_mark_eV": -2.5}, "Pd 4d": {"electrons_per_atom": 8.0, "centre_eV": -4.37, "lower_mark_eV": -7.2, "upper_mark_eV": -1.3}, "O 2p": {"electrons_per_atom": 4.9, "centre_eV": -3.98, "lower_mark_eV": -7.0, "upper_mark_eV": -1.2}}, "states_at_the_fermi_level_per_eV_per_atom": 0.24, "mean_states_per_eV_per_atom_in_ranges_from_the_fermi_level": {"−1.5 to 0 eV": 0.49, "−0.3 to 0 eV": 0.14, "0 to 0.3 eV": 0.31, "0 to 1.5 eV": 0.3}, "shares_at_the_fermi_level_percent": {"Pd 4d": 48, "O 2p": 38, "Cu 3d": 3, "the rest": 11}, "states_at_the_fermi_level_per_eV_per_atom_of_its_element": {"La 5d": 0.007, "La 4f": 0.004, "Cu 3d": 0.045, "Pd 4d": 0.56, "O 2p": 0.15}}, "structure": {"cell": {"a": 7.539}, "sites": [["La", "2a", 0, 0, 0], ["Cu", "6b", 0, 0.5, 0.5], ["Pd", "8c", 0.25, 0.25, 0.25], ["O", "24g", 0, 0.1701, 0.3063]], "relaxed_in": "r²SCAN+U (U = 3 eV on Cu)", "starting_structure": "a calculated one from the Alexandria database"}, "ground_state": {"method": "r²SCAN+U", "program": "our DFT code", "energy_above_hull_meV_per_atom": 0, "magnetic_order": "ferromagnetic", "kind_of_order_is_decided_in_this_method": false}, "notes_on_the_results": {"notes": ["Within 1.5 eV of the Fermi level the density of states, per eV and atom and averaged over about 0.1 eV, is highest (0.99) at −0.90 eV. Within 1.5 eV of the Fermi level it is lowest (0.030) at −0.45 eV.", "The remaining notes are on the crystal's structure and ground state.", "The magnetic order is undecided, since the lowest states are too close to rank with confidence.", "The electrons with a U may settle in several states, and this is the lowest that a search found in this cell.", "The crystal comes out as a metal with its U, which suits insulators: a U favours moments, and an order of charges or orbitals that would open a gap can be missed."]}, "run_times": {"this_property": ["Our DFT code, r²SCAN+U single point with density of states (20 atoms, 7×7×7 k-mesh, 13×13×13 k-mesh for the density of states, spin-polarised): 87 s on 16 vCPUs (Intel Xeon)."]}}